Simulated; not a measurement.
{"formula": "Ti2AlC", "space_group": "R3m", "property": "Bader charges", "method": {"name": "r²SCAN, with Bader's analysis of the density", "program": "our DFT code", "known_error": "In our tests on over 100 crystals, our DFT code's and VASP's mean charges of an element differed by 0.01 e in the median, and by about 0.3 e at most, in perchlorates, where our DFT code's match a calculation with all the electrons."}, "notes": ["Sites are numbered by element in the order of the structure's list, and are given only where an element's atoms differ by 0.05 e or more.", "A Bader charge is not an oxidation state: in a salt it's usually smaller, and in an alloy it also counts how the atoms share the space.", "Our own script averages the atoms' charges, and gives any maximum of the density on a bond between two like atoms of a non-metal or metalloid to those atoms.", "Electrons between the atoms, as in an electride, count as an atom's unless the density has a maximum there."], "caution": "The crystal's structure or ground state is in some doubt; see the notes after the results.", "values": {"mean_charges_e": {"Ti": 1.42, "Al": -0.76, "C": -2.08}, "charges_of_unlike_sites_e": {"Ti1": 1.45, "Ti2": 1.39}, "mean_basin_volumes_Å3": {"Ti": 10.2, "Al": 22.2, "C": 12.9}}, "structure": {"cell": {"a": 3.049, "c": 20.66}, "sites": [["Ti", "3a", 0, 0, 0], ["Ti", "3a", 0, 0, 0.2224], ["Al", "3a", 0, 0, 0.4446], ["C", "3a", 0, 0, 0.6119]], "relaxed_in": "r²SCAN", "starting_structure": "a calculated one from the Alexandria database"}, "ground_state": {"method": "r²SCAN", "program": "our DFT code", "energy_above_hull_meV_per_atom": 27, "magnetic_order": "none"}, "notes_on_the_results": {"notes": ["The remaining notes are on the crystal's structure and ground state.", "The crystal lies 27 meV per atom above another structure of this formula, one from the Materials Project in space group P6_3/mmc."]}, "run_times": {"this_property": ["Our DFT code, r²SCAN single point with Bader charges (4 atoms, 4,624 k-points): 22 s on 4 vCPUs (AMD EPYC)."]}}